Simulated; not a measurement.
{"material": "amorphous Hf₂Ta₂O₉ on 4H-SiC", "family": "amorphous insulators on GaN and silicon carbide", "design": {"channel": "4H-SiC", "host": "Hf", "guest": "Ta", "share": 0.5, "nitrogen": 0}, "what": "one periodic stack of amorphous Hf₂Ta₂O₉ and 4H-SiC(0001), with two interfaces", "formula": "Hf14Ta14C120H24O75Si120", "method": "Quenched from the melt with the learned potential PET-MAD, and partly relaxed in r²SCAN with the channel's inner planes held. The barriers use this stack's line-up, HSE06 edges for the channel, and dielectric-dependent PBE0 edges for the vibrating glass. The channel is two mirrored halves, whose backs are capped with hydrogen and face each other across a gap.", "check_against_measurements": {"summary": "Barriers for holes were compared with 18 photoemission values from three groups, mostly of simple oxides on GaN. A change of insulator within one group's values was 0.63 eV off, against 1.03 eV for predicting no change, but among the metal oxides alone it was hardly better than predicting no change. Barriers for electrons failed the same check (1.6 eV off, no better than no change), and oxynitrides, the interface's own dipole and the other properties are unchecked.", "properties": {"barrier for holes": {"bar": "missed, with an error in a change of 0.63 eV, where 0.5 was allowed and predicting no change gives 1.03", "least_change_taken_as_resolved": "0.65 eV"}}, "failed": {"barrier for electrons": "an error in a change of 1.63 eV, against a bar of 0.50 and 1.60 for predicting no change"}}, "caveats": ["The hybrid's gaps of these glasses can miss those of real films by about 2 eV either way. Silica's is 9.9 eV against a measured 8.9 (Afanas'ev and Stesmans, 2000), and MgO's barriers on GaN are 2.3 eV for holes and 0.1 for electrons, against a measured 1.2 and 2.8 (Supardan and colleagues, 2019)."], "caution": "Some of these results are doubtful; see the notes after them.", "against_photoemission": "This very pair wasn't compared. In the check's Al₂Hf₂O₇ on 4H-SiC, the insulator's conduction edge over the channel's valence edge is 0.24 eV below one group's measured value, and the barrier for holes is 1.01 eV above one group's measured value. In the check's HfO₂ on 4H-SiC, the insulator's conduction edge over the channel's valence edge is 0.23 eV above one group's measured value, and the barrier for holes is 0.57 eV above one group's measured value. This design may miss by another amount.", "quench_ps": 13.8, "barriers_ev": {"electrons": 0.853, "holes": 1.887}, "r2scan_gap_at_one_k_point_ev": 2.58, "largest_force_left_ev_angstrom": 0.094, "structure_from_learned_potential": {"lattice_angstrom": [[9.228, 5.328, 0.0], [-9.228, 5.328, 0.0], [0.0, 0.0, 45.043]], "sites_fractional": [["Si", 0.9989, 0.5011, 0.609], ["Si", 0.1695, 0.8376, 0.6088], ["Si", 0.0037, 0.0052, 0.6078], ["Si", 0.1692, 0.34, 0.6056], ["Si", 0.3327, 0.6714, 0.6077], ["Si", 0.3333, 0.1671, 0.6081], ["Si", 0.5007, 0.503, 0.6086], ["Si", 0.6708, 0.8365, 0.6087], ["Si", 0.4989, 0.9976, 0.6101], ["Si", 0.6698, 0.3374, 0.6087], ["Si", 0.8346, 0.6722, 0.6087], ["Si", 0.8394, 0.1734, 0.6096], ["C", 0.166, 0.6691, 0.5951], ["C", 0.3363, 0.002, 0.5944], ["C", 0.1688, 0.171, 0.5939], ["C", 0.3366, 0.5063, 0.5939], ["C", 0.5021, 0.8348, 0.595], ["C", 0.5009, 0.3358, 0.5956], ["C", 0.6667, 0.6682, 0.5945], ["C", 0.8363, 0.0045, 0.5949], ["C", 0.6674, 0.1668, 0.5962], ["C", 0.8348, 0.5047, 0.5946], ["C", 0.0029, 0.8376, 0.5947], ["C", 0.0015, 0.3376, 0.5935], ["Si", 0.1661, 0.6669, 0.5528], ["Si", 0.3341, 0.0003, 0.5526], ["Si", 0.1667, 0.1669, 0.5522], ["Si", 0.3343, 0.5016, 0.5521], ["Si", 0.5004, 0.8337, 0.5528], ["Si", 0.5003, 0.3338, 0.5529], ["Si", 0.6665, 0.6667, 0.5526], ["Si", 0.8338, 0.001, 0.5528], ["Si", 0.6665, 0.1662, 0.5534], ["Si", 0.8336, 0.501, 0.5528], ["Si", 0.0005, 0.8339, 0.5527], ["Si", 0.9997, 0.3339, 0.5522], ["C", 0.1667, 0.5, 0.5387], ["C", 0.3333, 0.8333, 0.5387], ["C", 0.1667, 1.0, 0.5387], ["C", 0.3333, 0.3333, 0.5387], ["C", 0.5, 0.6667, 0.5387], ["C", 0.5, 0.1667, 0.5387], ["C", 0.6667, 0.5, 0.5387], ["C", 0.8333, 0.8333, 0.5387], ["C", 0.6667, 1.0, 0.5387], ["C", 0.8333, 0.3333, 0.5387], ["C", 0.0, 0.6667, 0.5387], ["C", 0.0, 0.1667, 0.5387], ["Si", 0.1667, 0.5, 0.4966], ["Si", 0.3333, 0.8333, 0.4966], ["Si", 0.1667, 1.0, 0.4966], ["Si", 0.3333, 0.3333, 0.4966], ["Si", 0.5, 0.6667, 0.4966], ["Si", 0.5, 0.1667, 0.4966], ["Si", 0.6667, 0.5, 0.4966], ["Si", 0.8333, 0.8333, 0.4966], ["Si", 0.6667, 1.0, 0.4966], ["Si", 0.8333, 0.3333, 0.4966], ["Si", 0.0, 0.6667, 0.4966], ["Si", 0.0, 0.1667, 0.4966], ["C", 0.1667, 0.6667, 0.4826], ["C", 0.3333, 0.0, 0.4826], ["C", 0.1667, 0.1667, 0.4826], ["C", 0.3333, 0.5, 0.4826], ["C", 0.5, 0.8333, 0.4826], ["C", 0.5, 0.3333, 0.4826], ["C", 0.6667, 0.6667, 0.4826], ["C", 0.8333, 0.0, 0.4826], ["C", 0.6667, 0.1667, 0.4826], ["C", 0.8333, 0.5, 0.4826], ["C", 0.0, 0.8333, 0.4826], ["C", 0.0, 0.3333, 0.4826], ["Si", 0.1667, 0.6667, 0.4407], ["Si", 0.3333, 0.0, 0.4407], ["Si", 0.1667, 0.1667, 0.4407], ["Si", 0.3333, 0.5, 0.4407], ["Si", 0.5, 0.8333, 0.4407], ["Si", 0.5, 0.3333, 0.4407], ["Si", 0.6667, 0.6667, 0.4407], ["Si", 0.8333, 0.0, 0.4407], ["Si", 0.6667, 0.1667, 0.4407], ["Si", 0.8333, 0.5, 0.4407], ["Si", 0.0, 0.8333, 0.4407], ["Si", 0.0, 0.3333, 0.4407], ["C", 1.0, 0.5, 0.4269], ["C", 0.1667, 0.8333, 0.4269], ["C", 0.0, 0.0, 0.4269], ["C", 0.1667, 0.3333, 0.4269], ["C", 0.3333, 0.6667, 0.4269], ["C", 0.3333, 0.1667, 0.4269], ["C", 0.5, 0.5, 0.4269], ["C", 0.6667, 0.8333, 0.4269], ["C", 0.5, 1.0, 0.4269], ["C", 0.6667, 0.3333, 0.4269], ["C", 0.8333, 0.6667, 0.4269], ["C", 0.8333, 0.1667, 0.4269], ["Si", 1.0, 0.5, 0.3848], ["Si", 0.1667, 0.8333, 0.3848], ["Si", 0.0, 0.0, 0.3848], ["Si", 0.1667, 0.3333, 0.3848], ["Si", 0.3333, 0.6667, 0.3848], ["Si", 0.3333, 0.1667, 0.3848], ["Si", 0.5, 0.5, 0.3848], ["Si", 0.6667, 0.8333, 0.3848], ["Si", 0.5, 1.0, 0.3848], ["Si", 0.6667, 0.3333, 0.3848], ["Si", 0.8333, 0.6667, 0.3848], ["Si", 0.8333, 0.1667, 0.3848], ["C", 0.1667, 0.6667, 0.3708], ["C", 0.3333, 0.0, 0.3708], ["C", 0.1667, 0.1667, 0.3708], ["C", 0.3333, 0.5, 0.3708], ["C", 0.5, 0.8333, 0.3708], ["C", 0.5, 0.3333, 0.3708], ["C", 0.6667, 0.6667, 0.3708], ["C", 0.8333, 0.0, 0.3708], ["C", 0.6667, 0.1667, 0.3708], ["C", 0.8333, 0.5, 0.3708], ["C", 0.0, 0.8333, 0.3708], ["C", 0.0, 0.3333, 0.3708], ["H", 0.1667, 0.6667, 0.3471], ["H", 0.3333, 0.0, 0.3471], ["H", 0.1667, 0.1667, 0.3471], ["H", 0.3333, 0.5, 0.3471], ["H", 0.5, 0.8333, 0.3471], ["H", 0.5, 0.3333, 0.3471], ["H", 0.6667, 0.6667, 0.3471], ["H", 0.8333, 0.0, 0.3471], ["H", 0.6667, 0.1667, 0.3471], ["H", 0.8333, 0.5, 0.3471], ["H", 0.0, 0.8333, 0.3471], ["H", 0.0, 0.3333, 0.3471], ["Si", 0.0023, 0.4972, 0.9988], ["Si", 0.1688, 0.8365, 0.9993], ["Si", 0.0003, 0.0002, 0.0], ["Si", 0.1684, 0.3346, 0.0002], ["Si", 0.3354, 0.6686, 0.9999], ["Si", 0.3325, 0.1651, 0.0003], ["Si", 0.5033, 0.4995, 0.9997], ["Si", 0.6692, 0.834, 1.0], ["Si", 0.5004, 0.0003, 0.9996], ["Si", 0.6679, 0.3321, 0.9995], ["Si", 0.8335, 0.6681, 0.9997], ["Si", 0.8337, 0.1701, 0.9988], ["C", 0.167, 0.6673, 0.013], ["C", 0.3343, 0.0003, 0.0144], ["C", 0.1662, 0.1662, 0.0138], ["C", 0.337, 0.502, 0.0135], ["C", 0.5022, 0.834, 0.0135], ["C", 0.501, 0.3319, 0.0134], ["C", 0.6675, 0.667, 0.0142], ["C", 0.8348, 0.0027, 0.013], ["C", 0.6671, 0.1669, 0.0135], ["C", 0.8351, 0.5005, 0.0128], ["C", 0.0005, 0.8337, 0.0135], ["C", 0.0004, 0.3325, 0.0142], ["Si", 0.1665, 0.6667, 0.0554], ["Si", 0.3335, 0.0, 0.0559], ["Si", 0.1662, 0.1663, 0.0559], ["Si", 0.3342, 0.5007, 0.0556], ["Si", 0.5003, 0.8333, 0.0557], ["Si", 0.5003, 0.3329, 0.0557], ["Si", 0.6666, 0.6667, 0.0559], ["Si", 0.8338, 0.001, 0.0555], ["Si", 0.6667, 0.1669, 0.0556], ["Si", 0.8338, 0.5001, 0.0554], ["Si", 0.0001, 0.8333, 0.0557], ["Si", 0.9998, 0.3331, 0.0558], ["C", 0.1667, 0.5, 0.0698], ["C", 0.3333, 0.8333, 0.0698], ["C", 0.1667, 1.0, 0.0698], ["C", 0.3333, 0.3333, 0.0698], ["C", 0.5, 0.6667, 0.0698], ["C", 0.5, 0.1667, 0.0698], ["C", 0.6667, 0.5, 0.0698], ["C", 0.8333, 0.8333, 0.0698], ["C", 0.6667, 1.0, 0.0698], ["C", 0.8333, 0.3333, 0.0698], ["C", 0.0, 0.6667, 0.0698], ["C", 0.0, 0.1667, 0.0698], ["Si", 0.1667, 0.5, 0.1118], ["Si", 0.3333, 0.8333, 0.1118], ["Si", 0.1667, 1.0, 0.1118], ["Si", 0.3333, 0.3333, 0.1118], ["Si", 0.5, 0.6667, 0.1118], ["Si", 0.5, 0.1667, 0.1118], ["Si", 0.6667, 0.5, 0.1118], ["Si", 0.8333, 0.8333, 0.1118], ["Si", 0.6667, 1.0, 0.1118], ["Si", 0.8333, 0.3333, 0.1118], ["Si", 0.0, 0.6667, 0.1118], ["Si", 0.0, 0.1667, 0.1118], ["C", 0.1667, 0.6667, 0.1258], ["C", 0.3333, 0.0, 0.1258], ["C", 0.1667, 0.1667, 0.1258], ["C", 0.3333, 0.5, 0.1258], ["C", 0.5, 0.8333, 0.1258], ["C", 0.5, 0.3333, 0.1258], ["C", 0.6667, 0.6667, 0.1258], ["C", 0.8333, 0.0, 0.1258], ["C", 0.6667, 0.1667, 0.1258], ["C", 0.8333, 0.5, 0.1258], ["C", 0.0, 0.8333, 0.1258], ["C", 0.0, 0.3333, 0.1258], ["Si", 0.1667, 0.6667, 0.1677], ["Si", 0.3333, 0.0, 0.1677], ["Si", 0.1667, 0.1667, 0.1677], ["Si", 0.3333, 0.5, 0.1677], ["Si", 0.5, 0.8333, 0.1677], ["Si", 0.5, 0.3333, 0.1677], ["Si", 0.6667, 0.6667, 0.1677], ["Si", 0.8333, 0.0, 0.1677], ["Si", 0.6667, 0.1667, 0.1677], ["Si", 0.8333, 0.5, 0.1677], ["Si", 0.0, 0.8333, 0.1677], ["Si", 0.0, 0.3333, 0.1677], ["C", 1.0, 0.5, 0.1816], ["C", 0.1667, 0.8333, 0.1816], ["C", 0.0, 0.0, 0.1816], ["C", 0.1667, 0.3333, 0.1816], ["C", 0.3333, 0.6667, 0.1816], ["C", 0.3333, 0.1667, 0.1816], ["C", 0.5, 0.5, 0.1816], ["C", 0.6667, 0.8333, 0.1816], ["C", 0.5, 1.0, 0.1816], ["C", 0.6667, 0.3333, 0.1816], ["C", 0.8333, 0.6667, 0.1816], ["C", 0.8333, 0.1667, 0.1816], ["Si", 1.0, 0.5, 0.2236], ["Si", 0.1667, 0.8333, 0.2236], ["Si", 0.0, 0.0, 0.2236], ["Si", 0.1667, 0.3333, 0.2236], ["Si", 0.3333, 0.6667, 0.2236], ["Si", 0.3333, 0.1667, 0.2236], ["Si", 0.5, 0.5, 0.2236], ["Si", 0.6667, 0.8333, 0.2236], ["Si", 0.5, 1.0, 0.2236], ["Si", 0.6667, 0.3333, 0.2236], ["Si", 0.8333, 0.6667, 0.2236], ["Si", 0.8333, 0.1667, 0.2236], ["C", 0.1667, 0.6667, 0.2376], ["C", 0.3333, 0.0, 0.2376], ["C", 0.1667, 0.1667, 0.2376], ["C", 0.3333, 0.5, 0.2376], ["C", 0.5, 0.8333, 0.2376], ["C", 0.5, 0.3333, 0.2376], ["C", 0.6667, 0.6667, 0.2376], ["C", 0.8333, 0.0, 0.2376], ["C", 0.6667, 0.1667, 0.2376], ["C", 0.8333, 0.5, 0.2376], ["C", 0.0, 0.8333, 0.2376], ["C", 0.0, 0.3333, 0.2376], ["H", 0.1667, 0.6667, 0.2614], ["H", 0.3333, 0.0, 0.2614], ["H", 0.1667, 0.1667, 0.2614], ["H", 0.3333, 0.5, 0.2614], ["H", 0.5, 0.8333, 0.2614], ["H", 0.5, 0.3333, 0.2614], ["H", 0.6667, 0.6667, 0.2614], ["H", 0.8333, 0.0, 0.2614], ["H", 0.6667, 0.1667, 0.2614], ["H", 0.8333, 0.5, 0.2614], ["H", 0.0, 0.8333, 0.2614], ["H", 0.0, 0.3333, 0.2614], ["O", 0.8601, 0.5232, 0.697], ["O", 0.5042, 0.5857, 0.8708], ["O", 0.0089, 0.3458, 0.9119], ["Ta", 0.665, 0.4918, 0.9367], ["Ta", 0.8262, 0.3661, 0.6736], ["Ta", 0.3839, 0.8512, 0.6818], ["O", 0.3704, 0.5028, 0.7972], ["O", 0.3074, 0.0823, 0.8035], ["O", 0.6893, 0.9934, 0.8523], ["O", 0.7825, 0.2047, 0.7559], ["O", 0.6972, 0.7301, 0.7015], ["O", 0.3435, 0.9999, 0.6936], ["O", 0.8458, 0.4993, 0.9208], ["O", 0.4784, 0.8253, 0.9063], ["O", 0.0065, 0.839, 0.6895], ["O", 0.9973, 0.9884, 0.9625], ["Ta", 0.1939, 0.0075, 0.6732], ["Hf", 0.7675, 0.2172, 0.8528], ["O", 0.0058, 0.4786, 0.9628], ["O", 0.33, 0.6728, 0.963], ["O", 0.2893, 0.3176, 0.8507], ["Hf", 0.887, 0.9826, 0.843], ["O", 0.821, 0.6717, 0.9632], ["Hf", 0.4951, 0.2297, 0.8241], ["O", 0.8779, 0.5993, 0.8659], ["Hf", 0.0137, 0.6861, 0.7207], ["O", 0.3147, 0.1518, 0.644], ["O", 0.7341, 0.6872, 0.7858], ["Hf", 0.0419, 0.2128, 0.6752], ["O", 0.1561, 0.1623, 0.9121], ["Ta", 0.57, 0.7644, 0.7325], ["O", 0.5503, 0.9277, 0.7093], ["O", 0.4714, 0.7498, 0.8354], ["O", 0.5678, 0.4002, 0.9029], ["Ta", 0.807, 0.3653, 0.777], ["O", 0.1856, 0.4794, 0.8539], ["Ta", 0.181, 0.0328, 0.9348], ["O", 0.8701, 0.3492, 0.8138], ["O", 0.954, 0.203, 0.8582], ["Ta", 0.1468, 0.286, 0.8791], ["O", 0.4823, 0.9637, 0.6463], ["O", 0.9853, 0.4874, 0.6449], ["Hf", 0.6692, 0.5268, 0.866], ["O", 0.5971, 0.1124, 0.8159], ["O", 0.4821, 0.5004, 0.6457], ["Hf", 0.7602, 0.1076, 0.7165], ["Hf", 0.5838, 0.9185, 0.808], ["O", 0.6871, 0.8396, 0.6447], ["O", 0.6205, 0.3566, 0.78], ["Hf", 0.1877, 0.494, 0.9357], ["O", 0.0013, 0.8523, 0.9161], ["O", 0.6775, 0.3395, 0.9622], ["O", 0.8625, 0.0219, 0.6902], ["O", 0.3234, 0.6689, 0.6455], ["Ta", 0.3452, 0.5224, 0.669], ["O", 0.6852, 0.3466, 0.6446], ["O", 0.5125, 0.5741, 0.7429], ["O", 0.9407, 0.2954, 0.6992], ["O", 0.1806, 0.3573, 0.6422], ["O", 0.0107, 0.9444, 0.8114], ["O", 0.7895, 0.974, 0.802], ["O", 0.5231, 0.493, 0.9635], ["O", 0.8255, 0.1824, 0.9624], ["Ta", 0.8396, 0.3168, 0.9312], ["Ta", 0.1951, 0.9985, 0.8387], ["O", 0.1515, 0.8223, 0.8557], ["O", 0.4293, 0.6829, 0.6959], ["O", 0.1732, 0.6643, 0.9143], ["Hf", 0.0383, 0.7113, 0.892], ["O", 0.7358, 0.2121, 0.8983], ["O", 0.1563, 0.1316, 0.6947], ["O", 0.0124, 0.0139, 0.6449], ["Hf", 0.5521, 0.5108, 0.7821], ["Hf", 0.3544, 0.8503, 0.9342], ["O", 0.0004, 0.8222, 0.7486], ["O", 0.2768, 0.4373, 0.9048], ["O", 0.2884, 0.9738, 0.9124], ["O", 0.6754, 0.2072, 0.6947], ["O", 0.8648, 0.1966, 0.6454], ["O", 0.1823, 0.8511, 0.6449], ["O", 0.1768, 0.3469, 0.9647], ["O", 0.9367, 0.5291, 0.756], ["O", 0.6893, 0.8389, 0.9637], ["Ta", 0.3613, 0.5222, 0.8388], ["O", 0.0858, 0.0619, 0.862], ["O", 0.8302, 0.6936, 0.6444], ["Ta", 0.8261, 0.8323, 0.6727], ["O", 0.2244, 0.3934, 0.6955], ["O", 0.3162, 0.1561, 0.964], ["Hf", 0.6007, 0.8022, 0.8778], ["O", 0.4929, 0.9913, 0.9638], ["O", 0.5091, 0.8164, 0.7683], ["Hf", 0.8865, 0.8752, 0.7741], ["O", 0.7905, 0.9407, 0.9044], ["O", 0.2032, 0.7267, 0.7022], ["O", 0.5471, 0.4534, 0.8267], ["O", 0.7079, 0.669, 0.913], ["O", 0.7631, 0.9207, 0.7429], ["O", 0.6648, 0.3323, 0.8533], ["Ta", 0.8245, 0.8472, 0.9346], ["O", 0.1798, 0.8551, 0.9632], ["O", 0.7656, 0.7803, 0.855], ["O", 0.3722, 0.1164, 0.8578]]}, "structure_after_r2scan": {"lattice_angstrom": [[9.228, 5.328, 0.0], [-9.228, 5.328, 0.0], [0.0, 0.0, 45.043]], "sites_fractional": [["Si", 0.9969, 0.4976, 0.609], ["Si", 0.1668, 0.8335, 0.6086], ["Si", 0.0012, 0.0011, 0.6079], ["Si", 0.1664, 0.3356, 0.6056], ["Si", 0.3301, 0.6672, 0.6077], ["Si", 0.3308, 0.1631, 0.6085], ["Si", 0.499, 0.4993, 0.6086], ["Si", 0.669, 0.8332, 0.6087], ["Si", 0.4962, 0.9935, 0.6102], ["Si", 0.6674, 0.3337, 0.6087], ["Si", 0.8321, 0.668, 0.6086], ["Si", 0.8371, 0.1696, 0.6095], ["C", 0.1641, 0.6658, 0.595], ["C", 0.3343, 0.999, 0.5946], ["C", 0.1668, 0.1675, 0.5941], ["C", 0.3344, 0.5025, 0.5941], ["C", 0.5002, 0.8313, 0.5952], ["C", 0.4987, 0.3321, 0.5957], ["C", 0.6646, 0.665, 0.5945], ["C", 0.8343, 0.0014, 0.595], ["C", 0.6651, 0.1635, 0.5963], ["C", 0.8327, 0.5013, 0.5947], ["C", 0.0006, 0.834, 0.5946], ["C", 0.9996, 0.3343, 0.5935], ["Si", 0.1658, 0.6663, 0.5527], ["Si", 0.3339, 0.9999, 0.5528], ["Si", 0.1663, 0.1663, 0.5523], ["Si", 0.3339, 0.5011, 0.5521], ["Si", 0.5001, 0.833, 0.5528], ["Si", 0.4999, 0.3331, 0.553], ["Si", 0.666, 0.666, 0.5527], ["Si", 0.8336, 0.0005, 0.5528], ["Si", 0.666, 0.1654, 0.5534], ["Si", 0.8334, 0.5005, 0.5528], ["Si", 0.0001, 0.8333, 0.5527], ["Si", 0.9994, 0.3333, 0.5522], ["C", 0.1667, 0.5, 0.5387], ["C", 0.3333, 0.8333, 0.5387], ["C", 0.1667, 1.0, 0.5387], ["C", 0.3333, 0.3333, 0.5387], ["C", 0.5, 0.6667, 0.5387], ["C", 0.5, 0.1667, 0.5387], ["C", 0.6667, 0.5, 0.5387], ["C", 0.8333, 0.8333, 0.5387], ["C", 0.6667, 1.0, 0.5387], ["C", 0.8333, 0.3333, 0.5387], ["C", 0.0, 0.6667, 0.5387], ["C", 0.0, 0.1667, 0.5387], ["Si", 0.1667, 0.5, 0.4966], ["Si", 0.3333, 0.8333, 0.4966], ["Si", 0.1667, 1.0, 0.4966], ["Si", 0.3333, 0.3333, 0.4966], ["Si", 0.5, 0.6667, 0.4966], ["Si", 0.5, 0.1667, 0.4966], ["Si", 0.6667, 0.5, 0.4966], ["Si", 0.8333, 0.8333, 0.4966], ["Si", 0.6667, 1.0, 0.4966], ["Si", 0.8333, 0.3333, 0.4966], ["Si", 0.0, 0.6667, 0.4966], ["Si", 0.0, 0.1667, 0.4966], ["C", 0.1667, 0.6667, 0.4826], ["C", 0.3333, 0.0, 0.4826], ["C", 0.1667, 0.1667, 0.4826], ["C", 0.3333, 0.5, 0.4826], ["C", 0.5, 0.8333, 0.4826], ["C", 0.5, 0.3333, 0.4826], ["C", 0.6667, 0.6667, 0.4826], ["C", 0.8333, 0.0, 0.4826], ["C", 0.6667, 0.1667, 0.4826], ["C", 0.8333, 0.5, 0.4826], ["C", 0.0, 0.8333, 0.4826], ["C", 0.0, 0.3333, 0.4826], ["Si", 0.1667, 0.6667, 0.4407], ["Si", 0.3333, 0.0, 0.4407], ["Si", 0.1667, 0.1667, 0.4407], ["Si", 0.3333, 0.5, 0.4407], ["Si", 0.5, 0.8333, 0.4407], ["Si", 0.5, 0.3333, 0.4407], ["Si", 0.6667, 0.6667, 0.4407], ["Si", 0.8333, 0.0, 0.4407], ["Si", 0.6667, 0.1667, 0.4407], ["Si", 0.8333, 0.5, 0.4407], ["Si", 0.0, 0.8333, 0.4407], ["Si", 0.0, 0.3333, 0.4407], ["C", 1.0, 0.5, 0.4269], ["C", 0.1667, 0.8333, 0.4269], ["C", 0.0, 0.0, 0.4269], ["C", 0.1667, 0.3333, 0.4269], ["C", 0.3333, 0.6667, 0.4269], ["C", 0.3333, 0.1667, 0.4269], ["C", 0.5, 0.5, 0.4269], ["C", 0.6667, 0.8333, 0.4269], ["C", 0.5, 1.0, 0.4269], ["C", 0.6667, 0.3333, 0.4269], ["C", 0.8333, 0.6667, 0.4269], ["C", 0.8333, 0.1667, 0.4269], ["Si", 1.0, 0.5, 0.3848], ["Si", 0.1667, 0.8333, 0.3848], ["Si", 0.0, 0.0, 0.3848], ["Si", 0.1667, 0.3333, 0.3848], ["Si", 0.3333, 0.6667, 0.3848], ["Si", 0.3333, 0.1667, 0.3848], ["Si", 0.5, 0.5, 0.3848], ["Si", 0.6667, 0.8333, 0.3848], ["Si", 0.5, 1.0, 0.3848], ["Si", 0.6667, 0.3333, 0.3848], ["Si", 0.8333, 0.6667, 0.3848], ["Si", 0.8333, 0.1667, 0.3848], ["C", 0.1667, 0.6667, 0.3708], ["C", 0.3333, 0.0, 0.3708], ["C", 0.1667, 0.1667, 0.3708], ["C", 0.3333, 0.5, 0.3708], ["C", 0.5, 0.8333, 0.3708], ["C", 0.5, 0.3333, 0.3708], ["C", 0.6667, 0.6667, 0.3708], ["C", 0.8333, 0.0, 0.3708], ["C", 0.6667, 0.1667, 0.3708], ["C", 0.8333, 0.5, 0.3708], ["C", 0.0, 0.8333, 0.3708], ["C", 0.0, 0.3333, 0.3708], ["H", 0.1667, 0.6667, 0.3471], ["H", 0.3333, 0.0, 0.3471], ["H", 0.1667, 0.1667, 0.3471], ["H", 0.3333, 0.5, 0.3471], ["H", 0.5, 0.8333, 0.3471], ["H", 0.5, 0.3333, 0.3471], ["H", 0.6667, 0.6667, 0.3471], ["H", 0.8333, 0.0, 0.3471], ["H", 0.6667, 0.1667, 0.3471], ["H", 0.8333, 0.5, 0.3471], ["H", 0.0, 0.8333, 0.3471], ["H", 0.0, 0.3333, 0.3471], ["Si", 0.0011, 0.4965, 0.9991], ["Si", 0.1676, 0.8359, 0.9994], ["Si", 0.999, 0.9995, 0.0003], ["Si", 0.1671, 0.334, 0.0004], ["Si", 0.3342, 0.6678, 0.0], ["Si", 0.331, 0.1644, 0.0005], ["Si", 0.5017, 0.4987, 0.0002], ["Si", 0.6679, 0.8335, 0.0005], ["Si", 0.4988, 0.9991, 0.9997], ["Si", 0.6668, 0.3318, 0.9999], ["Si", 0.8322, 0.6673, 0.0], ["Si", 0.8325, 0.1693, 0.9993], ["C", 0.166, 0.6669, 0.013], ["C", 0.3335, 0.0, 0.0143], ["C", 0.1652, 0.1659, 0.0139], ["C", 0.3358, 0.5014, 0.0136], ["C", 0.501, 0.8332, 0.0136], ["C", 0.4997, 0.3311, 0.0135], ["C", 0.6662, 0.6664, 0.0144], ["C", 0.8338, 0.0023, 0.0133], ["C", 0.6656, 0.1661, 0.0135], ["C", 0.8342, 0.5001, 0.0129], ["C", 0.9995, 0.8331, 0.0136], ["C", 0.9995, 0.3319, 0.0144], ["Si", 0.1662, 0.6666, 0.0554], ["Si", 0.3334, 0.9999, 0.0558], ["Si", 0.1659, 0.1662, 0.0558], ["Si", 0.3341, 0.5006, 0.0557], ["Si", 0.5, 0.833, 0.0557], ["Si", 0.4999, 0.3325, 0.0557], ["Si", 0.6663, 0.6665, 0.056], ["Si", 0.8337, 0.001, 0.0556], ["Si", 0.6663, 0.1666, 0.0556], ["Si", 0.8337, 0.5, 0.0554], ["Si", 1.0, 0.8331, 0.0557], ["Si", 0.9996, 0.3328, 0.0558], ["C", 0.1667, 0.5, 0.0698], ["C", 0.3333, 0.8333, 0.0698], ["C", 0.1667, 1.0, 0.0698], ["C", 0.3333, 0.3333, 0.0698], ["C", 0.5, 0.6667, 0.0698], ["C", 0.5, 0.1667, 0.0698], ["C", 0.6667, 0.5, 0.0698], ["C", 0.8333, 0.8333, 0.0698], ["C", 0.6667, 1.0, 0.0698], ["C", 0.8333, 0.3333, 0.0698], ["C", 0.0, 0.6667, 0.0698], ["C", 0.0, 0.1667, 0.0698], ["Si", 0.1667, 0.5, 0.1118], ["Si", 0.3333, 0.8333, 0.1118], ["Si", 0.1667, 1.0, 0.1118], ["Si", 0.3333, 0.3333, 0.1118], ["Si", 0.5, 0.6667, 0.1118], ["Si", 0.5, 0.1667, 0.1118], ["Si", 0.6667, 0.5, 0.1118], ["Si", 0.8333, 0.8333, 0.1118], ["Si", 0.6667, 1.0, 0.1118], ["Si", 0.8333, 0.3333, 0.1118], ["Si", 0.0, 0.6667, 0.1118], ["Si", 0.0, 0.1667, 0.1118], ["C", 0.1667, 0.6667, 0.1258], ["C", 0.3333, 0.0, 0.1258], ["C", 0.1667, 0.1667, 0.1258], ["C", 0.3333, 0.5, 0.1258], ["C", 0.5, 0.8333, 0.1258], ["C", 0.5, 0.3333, 0.1258], ["C", 0.6667, 0.6667, 0.1258], ["C", 0.8333, 0.0, 0.1258], ["C", 0.6667, 0.1667, 0.1258], ["C", 0.8333, 0.5, 0.1258], ["C", 0.0, 0.8333, 0.1258], ["C", 0.0, 0.3333, 0.1258], ["Si", 0.1667, 0.6667, 0.1677], ["Si", 0.3333, 0.0, 0.1677], ["Si", 0.1667, 0.1667, 0.1677], ["Si", 0.3333, 0.5, 0.1677], ["Si", 0.5, 0.8333, 0.1677], ["Si", 0.5, 0.3333, 0.1677], ["Si", 0.6667, 0.6667, 0.1677], ["Si", 0.8333, 0.0, 0.1677], ["Si", 0.6667, 0.1667, 0.1677], ["Si", 0.8333, 0.5, 0.1677], ["Si", 0.0, 0.8333, 0.1677], ["Si", 0.0, 0.3333, 0.1677], ["C", 1.0, 0.5, 0.1816], ["C", 0.1667, 0.8333, 0.1816], ["C", 0.0, 0.0, 0.1816], ["C", 0.1667, 0.3333, 0.1816], ["C", 0.3333, 0.6667, 0.1816], ["C", 0.3333, 0.1667, 0.1816], ["C", 0.5, 0.5, 0.1816], ["C", 0.6667, 0.8333, 0.1816], ["C", 0.5, 1.0, 0.1816], ["C", 0.6667, 0.3333, 0.1816], ["C", 0.8333, 0.6667, 0.1816], ["C", 0.8333, 0.1667, 0.1816], ["Si", 1.0, 0.5, 0.2236], ["Si", 0.1667, 0.8333, 0.2236], ["Si", 0.0, 0.0, 0.2236], ["Si", 0.1667, 0.3333, 0.2236], ["Si", 0.3333, 0.6667, 0.2236], ["Si", 0.3333, 0.1667, 0.2236], ["Si", 0.5, 0.5, 0.2236], ["Si", 0.6667, 0.8333, 0.2236], ["Si", 0.5, 1.0, 0.2236], ["Si", 0.6667, 0.3333, 0.2236], ["Si", 0.8333, 0.6667, 0.2236], ["Si", 0.8333, 0.1667, 0.2236], ["C", 0.1667, 0.6667, 0.2376], ["C", 0.3333, 0.0, 0.2376], ["C", 0.1667, 0.1667, 0.2376], ["C", 0.3333, 0.5, 0.2376], ["C", 0.5, 0.8333, 0.2376], ["C", 0.5, 0.3333, 0.2376], ["C", 0.6667, 0.6667, 0.2376], ["C", 0.8333, 0.0, 0.2376], ["C", 0.6667, 0.1667, 0.2376], ["C", 0.8333, 0.5, 0.2376], ["C", 0.0, 0.8333, 0.2376], ["C", 0.0, 0.3333, 0.2376], ["H", 0.1667, 0.6667, 0.2614], ["H", 0.3333, 0.0, 0.2614], ["H", 0.1667, 0.1667, 0.2614], ["H", 0.3333, 0.5, 0.2614], ["H", 0.5, 0.8333, 0.2614], ["H", 0.5, 0.3333, 0.2614], ["H", 0.6667, 0.6667, 0.2614], ["H", 0.8333, 0.0, 0.2614], ["H", 0.6667, 0.1667, 0.2614], ["H", 0.8333, 0.5, 0.2614], ["H", 0.0, 0.8333, 0.2614], ["H", 0.0, 0.3333, 0.2614], ["O", 0.8522, 0.5093, 0.6969], ["O", 0.5024, 0.5741, 0.8702], ["O", 0.0052, 0.344, 0.9126], ["Ta", 0.662, 0.493, 0.9372], ["Ta", 0.8218, 0.3547, 0.6729], ["Ta", 0.3764, 0.8391, 0.6812], ["O", 0.3627, 0.4915, 0.7965], ["O", 0.2936, 0.0709, 0.803], ["O", 0.6813, 0.9829, 0.8526], ["O", 0.77, 0.1864, 0.7557], ["O", 0.6899, 0.7192, 0.7008], ["O", 0.3355, 0.9873, 0.6942], ["O", 0.8469, 0.5017, 0.9215], ["O", 0.4748, 0.8162, 0.9065], ["O", 0.0011, 0.829, 0.6898], ["O", 0.9951, 0.9872, 0.9628], ["Ta", 0.1889, 0.9979, 0.6732], ["Hf", 0.7572, 0.2039, 0.8536], ["O", 0.0041, 0.4777, 0.963], ["O", 0.3282, 0.6711, 0.9631], ["O", 0.2854, 0.309, 0.8523], ["Hf", 0.8802, 0.9768, 0.8426], ["O", 0.8188, 0.6704, 0.9634], ["Hf", 0.4826, 0.2114, 0.8226], ["O", 0.8643, 0.5846, 0.8663], ["Hf", 0.0058, 0.6702, 0.7206], ["O", 0.3109, 0.1447, 0.6445], ["O", 0.7182, 0.6726, 0.7872], ["Hf", 0.039, 0.2033, 0.6755], ["O", 0.1487, 0.1552, 0.9122], ["Ta", 0.5613, 0.7527, 0.7321], ["O", 0.5429, 0.9168, 0.7091], ["O", 0.4669, 0.7366, 0.8357], ["O", 0.567, 0.3951, 0.9037], ["Ta", 0.7994, 0.3497, 0.7764], ["O", 0.1816, 0.4707, 0.8529], ["Ta", 0.1793, 0.0279, 0.9351], ["O", 0.8559, 0.3316, 0.8138], ["O", 0.9465, 0.1966, 0.8592], ["Ta", 0.1413, 0.2794, 0.8798], ["O", 0.4763, 0.9567, 0.6465], ["O", 0.9832, 0.4817, 0.645], ["Hf", 0.6561, 0.5051, 0.865], ["O", 0.5819, 0.093, 0.8156], ["O", 0.4808, 0.495, 0.6457], ["Hf", 0.753, 0.0959, 0.7159], ["Hf", 0.5736, 0.9033, 0.8077], ["O", 0.6847, 0.8349, 0.6448], ["O", 0.6148, 0.3435, 0.7794], ["Hf", 0.1857, 0.4924, 0.936], ["O", 0.9977, 0.8466, 0.9166], ["O", 0.6763, 0.34, 0.9624], ["O", 0.8592, 0.0124, 0.6904], ["O", 0.3176, 0.6604, 0.6456], ["Ta", 0.3401, 0.5118, 0.6685], ["O", 0.681, 0.3401, 0.6446], ["O", 0.5035, 0.5618, 0.7422], ["O", 0.9361, 0.2845, 0.6993], ["O", 0.1759, 0.3499, 0.6423], ["O", 0.9995, 0.9302, 0.8113], ["O", 0.7788, 0.9611, 0.8017], ["O", 0.5199, 0.4909, 0.9638], ["O", 0.8244, 0.1816, 0.9628], ["Ta", 0.8369, 0.3154, 0.932], ["Ta", 0.1817, 0.984, 0.8387], ["O", 0.1362, 0.8099, 0.857], ["O", 0.4209, 0.6727, 0.6956], ["O", 0.1691, 0.6631, 0.9148], ["Hf", 0.0228, 0.6967, 0.8933], ["O", 0.733, 0.2108, 0.8991], ["O", 0.1497, 0.1195, 0.6954], ["O", 0.0086, 0.0062, 0.6451], ["Hf", 0.5413, 0.4946, 0.7808], ["Hf", 0.3535, 0.8484, 0.9341], ["O", 0.9802, 0.796, 0.7491], ["O", 0.2716, 0.4326, 0.9048], ["O", 0.2943, 0.9789, 0.913], ["O", 0.6703, 0.1952, 0.6938], ["O", 0.8602, 0.1904, 0.6455], ["O", 0.1757, 0.8427, 0.6449], ["O", 0.1754, 0.3468, 0.9649], ["O", 0.9325, 0.5121, 0.7557], ["O", 0.6872, 0.8391, 0.9641], ["Ta", 0.3572, 0.5111, 0.8381], ["O", 0.08, 0.0557, 0.8614], ["O", 0.8268, 0.6852, 0.6444], ["Ta", 0.8215, 0.8228, 0.6725], ["O", 0.2234, 0.3835, 0.6956], ["O", 0.313, 0.1543, 0.9641], ["Hf", 0.5977, 0.7903, 0.8784], ["O", 0.4902, 0.988, 0.9638], ["O", 0.4995, 0.8031, 0.7679], ["Hf", 0.8734, 0.8582, 0.7744], ["O", 0.7879, 0.9399, 0.905], ["O", 0.1964, 0.7148, 0.702], ["O", 0.5324, 0.4351, 0.8256], ["O", 0.6978, 0.6686, 0.9142], ["O", 0.7541, 0.9047, 0.7429], ["O", 0.6488, 0.3138, 0.8531], ["Ta", 0.8219, 0.8476, 0.9352], ["O", 0.1772, 0.8537, 0.9631], ["O", 0.7651, 0.7785, 0.8557], ["O", 0.3614, 0.1016, 0.8569]]}, "definitions": "The barrier for holes is the channel's valence edge less the insulator's, and that for electrons is the insulator's conduction edge less the channel's. By our own rule, the glass's valence edge passes over one filled level for every 20 anions, which in oxides usually puts it 0.2 to 0.7 eV under the highest, and with nitrogen can put it further. Its conduction edge passes over up to as many empty levels that are spread over fewer than ten atoms.", "notes_on_the_results": {"known_limit": "Against 12 measured cases on GaN and SiC, ten of this method's conduction edges were within about 0.8 eV, as often high as low. MgO's was about 3 eV too low, and that of an oxide of Al and Ti 1.5 eV too high. So a change in the barrier for electrons between insulators was no better than predicting none. "}, "run_times": ["r²SCAN and HSE06 on the channel's crystal (8 atoms): 8 s on 16 vCPUs (Intel Xeon).", "melt, quench and vibrations of the glass with PET-MAD, 6 runs (104 atoms): 1,534 to 1,599 s each on 4 vCPUs (AMD EPYC).", "r²SCAN relaxation of the glass in the DFT code, 6 runs (104 atoms): 231 to 659 s each on 16 vCPUs (AMD EPYC, Intel Xeon).", "levels of the glass in the DFT code, once with HSE06 and twice with dielectric-dependent PBE0, 6 runs (104 atoms): 315 to 992 s each on 16 vCPUs (AMD EPYC, Intel Xeon).", "melt and quench of the insulator on the channel with PET-MAD, 10 runs (271 atoms): 1,010 to 1,576 s each on 16 vCPUs (AMD EPYC).", "r²SCAN relaxation of the stack in the DFT code, 10 runs (367 atoms): 183 to 629 s each on 16 vCPUs (AMD EPYC, Intel Xeon)."]}